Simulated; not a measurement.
{"formula": "KGaBr4", "space_group": "R3c", "property": "band gap under pressure", "method": {"name": "r²SCAN+rVV10, from cells of slightly less and more volume with the shape and atoms relaxed, at 0 K", "program": "dft", "known_error": "In our tests of r²SCAN on nine mostly stiff crystals without moments, the gap's dE/d ln V was on average 1.0 eV from the measured one and its dE/dP 7 meV per GPa, though a soft crystal's error per GPa can be many times that."}, "notes": ["The remaining notes are on the crystal's structure and ground state.", "The gap of a halide in r²SCAN+rVV10 is typically 25 to 35% too narrow, by our tests."], "caution": "Some of these results are doubtful; see the notes after them.", "values": {"gap_slope_with_pressure_meV_per_GPa": -66.6, "gap_slope_with_log_volume_eV": 0.74, "least_direct_gap_slope_with_log_volume_eV": 0.74, "hydrostatic_bulk_modulus_GPa": 11.1}, "structure": {"cell": {"a": 21.705, "c": 8.762}, "sites": [["K", "18b", 0.0077, 0.2116, 0], ["Ga", "18b", 0.0114, 0.2015, 0.517], ["Br", "18b", 0.0352, 0.12, 0.3968], ["Br", "18b", 0.0485, 0.4905, 0.3282], ["Br", "18b", 0.0662, 0.3884, 1.0015], ["Br", "18b", 0.1933, 0.4414, 0.3487]], "relaxed_in": "r²SCAN+rVV10", "starting_structure": "a calculated one from the Materials Project"}, "ground_state": {"method": "r²SCAN+rVV10", "program": "dft", "energy_above_hull_meV_per_atom": 0, "band_gap_eV": 4.17, "magnetic_order": "none"}, "notes_on_the_results": {"notes": ["With 2% less and more volume (steps of 0.02 in ln V), and the shape and atoms relaxed, the pressure changes by +0.24 and −0.21 GPa, which is a bulk modulus of 11.1 GPa. Each 1% of volume changes a by 0.38% and c by 0.24%.", "The r²SCAN+rVV10 gap changes by −15 meV when squeezed and by +14 meV when stretched, so dE/d ln V is 0.74 eV and dE/dP is −66.6 meV per GPa.", "The gap stays direct, so the least direct gap has nearly the same slope.", "A slope of under 1 eV in the volume is within the method's error, so even its sign is unsure."]}, "run_times": {"this_property": ["r²SCAN+rVV10 relaxation in a fixed cell, 7 runs (36 atoms, 45 k-points): from 38 s (3 steps) to 2.1 min (4 steps) on 16 vCPUs, summing to 9.6 min.", "r²SCAN+rVV10 single point with band energies, 3 runs (36 atoms, 3×3×3 k-mesh, bands at 10 k-points): 13 to 49 s each on 16 vCPUs, summing to 78 s.", "Together these used 2.9 vCPU-hours."]}}